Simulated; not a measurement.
{"formula": "Ba2NiTaO6", "space_group": "Fm-3m", "property": "Bader charges", "method": {"name": "r²SCAN+U (U = 2.4 eV on Ni), with Bader's analysis of the density", "program": "our DFT code", "known_error": "In our tests on over 100 crystals, our DFT code's and VASP's mean charges of an element differed by 0.01 e in the median, and by about 0.3 e at most, in perchlorates, where our DFT code's match a calculation with all the electrons."}, "notes": ["A Bader charge is not an oxidation state: in a salt it's usually smaller, and in an alloy it also counts how the atoms share the space.", "Our own script averages the atoms' charges, and gives any maximum of the density on a bond between two like atoms of a non-metal or metalloid to those atoms.", "Electrons between the atoms, as in an electride, count as an atom's unless the density has a maximum there.", "The values leave out spin–orbit coupling.", "The remaining notes are on the crystal's structure and ground state.", "r²SCAN+U can choose the wrong magnetic order, or give one to a crystal that really has none."], "caution": "The crystal's structure or ground state is in some doubt; see the notes after the results.", "values": {"mean_charges_e": {"Ba": 1.59, "Ni": 1.45, "Ta": 2.9, "O": -1.26}, "mean_basin_volumes_Å3": {"Ba": 20.6, "Ni": 8.2, "Ta": 8.9, "O": 12.2}}, "structure": {"cell": {"a": 8.065}, "sites": [["Ba", "8c", 0.25, 0.25, 0.25], ["Ni", "4a", 0, 0, 0], ["Ta", "4b", 0.5, 0.5, 0.5], ["O", "24e", 0.2534, 0, 0]], "relaxed_in": "r²SCAN+U (U = 2.4 eV on Ni)", "starting_structure": "a calculated one from the Alexandria database"}, "ground_state": {"method": "r²SCAN+U", "program": "our DFT code", "energy_above_hull_meV_per_atom": 68, "magnetic_order": "ferromagnetic"}, "notes_on_the_results": {"notes": ["The remaining notes are on the crystal's structure and ground state.", "The crystal comes out as a metal with its U, which suits insulators: a U favours moments, and an order of charges or orbitals that would open a gap can be missed."]}, "run_times": {"this_property": ["Our DFT code, r²SCAN+U single point with Bader charges (10 atoms, 9×9×9 k-mesh, spin-polarised): 63 s on 4 vCPUs (Intel Xeon)."]}}